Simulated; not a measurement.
{"formula": "CoTiI6", "space_group": "C2/m", "property": "magnetic ground state among collinear orders", "method": {"name": "r²SCAN+U+rVV10 (U = 2.3 eV on Co and 1.4 eV on Ti)", "program": "dft", "known_error": "On oxides and halides with a U in our tests, it told rightly whether a magnet has a net moment or is an antiferromagnet in 158 of 184, missed measured ordered moments by 0.3 μB on average, and gave an order to 10 of 11 that really have none. Its competing phases and elements may have used any of our builds. Put on one zero, their energies agreed within 0.13 meV per atom in nine of ten, but about one magnetic run in fifty ended in another state."}, "notes": ["The moments are spins alone, and a site's is that within a sphere whose radius is about 0.4 of its atom's shortest bond.", "A label such as I2 counts that element's sites, in the structure's order.", "The values with spin–orbit coupling rest on a further run, with no atom moved and the spins started along c. All the others leave it out.", "In our tests on five chlorides and bromides, the gap in r²SCAN with a U was up to 1.5 eV too narrow.", "With spin–orbit coupling a gap in r²SCAN+U+rVV10 is usually too narrow, so it needn't be nearer the real one than the gap without."], "caution": "Some of these results are doubtful; see the notes after them.", "values": {"magnetic_order": "antiferromagnetic", "kind_of_order_is_decided_in_this_method": true, "net_moment_μB_per_formula_unit": 0.0, "site_moments_μB": {"Co": [2.58, -2.58], "I2": [0.04, -0.04]}, "with_spin_orbit": {"sizes_of_spin_moments_μB": {"Co": 2.58}}, "without_it_on_the_same_k_points": {"sizes_of_spin_moments_μB": {"Co": 2.58}}, "list_of_orders": [{"order": "the ground state's order (spins opposed in all of the Co–Co pairs at 6.60 Å and none at 7.06 Å)", "energy_meV_per_magnetic_atom": -4.7}, {"order": "spins opposed in all of the Co–Co pairs at 6.60 Å and 2/3 at 7.06 Å", "energy_meV_per_magnetic_atom": -3.4}, {"order": "spins opposed in none of the Co–Co pairs at 6.60 Å and 2/3 at 7.06 Å", "energy_meV_per_magnetic_atom": -2.2}, {"order": "parallel spins", "energy_meV_per_magnetic_atom": 0}]}, "structure": {"cell": {"a": 7.05, "b": 12.239, "c": 6.599, "beta": 89.56}, "sites": [["Co", "2a", 0, 0, 0], ["Ti", "2c", 0, 0, 0.5], ["I", "4i", 0.3174, 0, 0.2553], ["I", "8j", 0.1555, 0.1581, 0.7464]], "relaxed_in": "r²SCAN+U+rVV10 (U = 2.3 eV on Co and 1.4 eV on Ti)", "starting_structure": "a calculated one from the Alexandria database"}, "ground_state": {"method": "r²SCAN+U+rVV10", "program": "dft", "energy_above_hull_meV_per_atom": 25}, "notes_on_the_results": {"notes": ["By their coarse meshes of k-points, the list's energies can be several meV off.", "The crystal's structure is within 0.1 Å of space group P-31m.", "Spins are opposed in all of the Co–Co pairs at 6.60 Å and in none at 7.06 Å. The spins form alternating (001) layers, 6.6 Å apart. With its spins parallel, the net moment is 3.00 μB per formula unit, which counts the spin outside the spheres too.", "This is the lowest state found from 11 collinear starts. The list's distances and energies, per Co, are from rougher runs with fewer k-points, on the structure relaxed from parallel spins. With the two compared states relaxed and with the full k-points, this state lies 4.5 meV per Co below parallel spins. The list leaves out the state without moments, which lies at +1804.", "The electrons with a U may settle in several states, and this is the lowest that a search found in this cell.", "The ground state's band edges weren't searched for again with spin–orbit coupling, so its gap with that may be too wide."]}}